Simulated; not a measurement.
{"formula": "Cs2Hg6S7", "space_group": "P4_2nm", "property": "relaxed structure and ground state", "method": {"name": "rVV10", "program": "VASP 6.6.1", "in_general": "The crystal is relaxed with density functional theory in VASP, a plane-wave PAW code, using rVV10, a nonlocal van der Waals functional, with spin. DFT starts from a learned potential's guess (PET-MAD or PET-OMat) where that lies near the starting structure, and from the starting structure too where the guess goes far. A few collinear magnetic orders are tried wherever a moment survives, and the relaxation keeps the starting symmetry unless such an order lowers it. All this is at 0 K, for perfectly ordered crystals, without zero-point energy, spin–orbit coupling or a Hubbard U. VASP gives the energies, forces and stresses, and our own optimiser moves the atoms and the cell, with the stress corrected for the finite cutoff."}, "structure": {"cell": {"a": 14.246, "c": 4.235}, "sites": [["Cs", "4c", 0.1699, 0.1699, 0], ["Hg", "4c", 0.4016, 0.4016, 0.0936], ["Hg", "8d", 0.0741, 0.6523, 0.0071], ["S", "2a", 0, 0, 0.264], ["S", "4c", 0.3167, 0.3167, 0.4963], ["S", "8d", 0.023, 0.3043, 0.5059]], "relaxed_in": "rVV10", "starting_structure": "a measured one from the Crystallography Open Database", "before_relaxation": {"space_group": "P4_2nm", "cell": {"a": 14.063, "c": 4.189}, "sites": [["Cs", "4c", 0.1689, 0.1689, 0], ["Hg", "4c", 0.4008, 0.4008, 0.1013], ["Hg", "8d", 0.0741, 0.6525, 0.0085], ["S", "2a", 0, 0, 0.2851], ["S", "4c", 0.3172, 0.3172, 0.5038], ["S", "8d", 0.0207, 0.308, 0.5071]]}}, "values": {"volume_Å3_per_atom": 28.65, "density_g_per_cm3": 6.54, "formation_energy_eV_per_atom": -0.435, "band_gap_eV": 0.55, "least_direct_gap_eV": 0.57, "magnetic_order": "none"}, "measured": ["Measured at 215 K: a = 14.063 Å and c = 4.189 Å (Bugaris and Ibers, Acta Crystallographica E, 2008; COD 2219453). The relaxed volume is 3.8% larger. In the measured cell, the relaxed fractional coordinates put every atom within 0.08 Å of its measured place."], "notes_on_the_results": {"notes": ["Relaxed Cs₂Hg₆S₇: space group P4_2nm, 30 atoms in the primitive cell, 28.65 Å³ per atom, 6.54 g/cm³", "Neighbours: Cs has 7 S at 3.53 to 3.65 Å. Hg1 has 3 S (1 at 2.42, 1 at 2.43 and 1 at 3.05 Å, the nearest two 170° apart) [HgS₃, flat, with angles of 89, 101 and 170°; 3 more S at 3.43 to 3.46 Å]. Hg2 has 4 S at 2.53 to 2.81 Å [HgS₄, with angles of 95 to 123°]. S1 has 2 Hg at 2.43 Å (110° apart) and 2 Cs at 3.60 Å. S2 has 4 Hg (1 at 2.42, 2 at 2.81 and 1 at 3.05 Å) and 2 Cs at 3.63 and 3.65 Å. S3 has 3 Hg (1 at 2.53, 1 at 2.60 and 1 at 2.61 Å) and 2 Cs at 3.53 and 3.56 Å. The shortest Hg–Hg distance is 3.97 Å.", "Formation energy: −0.435 eV per atom, from bcc Cs (space group Im-3m), bcc Hg (space group Im-3m; rVV10 puts this form 18 meV per atom lower than α-Hg) and orthorhombic S₈ (space group Fddd).", "Magnetism: no moments survive from a start with parallel spins.", "Band gap (rVV10): 0.55 eV, indirect, from a point near k = (0.22, 0, 0) to Γ. At their nearest, the two edges' k-points lie 0.10 Å⁻¹ apart. The least direct gap is 0.57 eV, at Γ. Here k is in the reciprocal axes of the conventional cell."]}, "run_times": {"this_calculation": ["VASP, rVV10 single point, 2 runs (30 atoms): 4.5 min (6 k-points, spin-polarised, light settings) and 6.5 min (32 k-points) on 32 vCPUs (AMD EPYC).", "The learned potential PET-OMat, finite-difference Hessian to precondition DFT's relaxation (30 atoms): 11 s on 4 vCPUs (AMD EPYC).", "VASP, rVV10 relaxation (30 atoms, 12 k-points, 4 steps): 13 min on 32 vCPUs (AMD EPYC).", "VASP, rVV10 single point with band energies (30 atoms, 32 k-points, bands at 53 k-points): 18 min on 32 vCPUs (AMD EPYC).", "Together these used 23 vCPU-hours."]}}